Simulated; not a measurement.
{"formula": "PrPd2As2", "space_group": "I4/mmm", "property": "electron–phonon coupling and superconductivity", "method": {"name": "Harmonic phonons and their coupling to the electrons by linear response in r²SCAN, without spin–orbit coupling, and then the isotropic Eliashberg equations, with an assumed μ* of 0.13, the conventional value (arXiv:cond-mat/9604124), which we take at the phonons' root mean square energy", "program": "our DFT code", "known_error": "In our tests on 39 superconductors it gave 0.3 to 5.5 times the measured transition temperature, and typically 1.3 times, on 20 its λ was typically 1.5 times the value inferred from experiment, and a few metals that hardly superconduct, or don't, got transitions of up to 12 K, but no crystal in those tests has 4f moments."}, "notes": ["The mesh of phonons stands for a supercell 12 Å wide. The electrons' smearing of 0.4 eV, with which the phonons were calculated, can hide a weak charge-density wave. For the sums over the Fermi surface, the phonons and their coupling were interpolated onto a much denser mesh.", "The 4f moments of Pr, which would break the pairs and could remove any transition, are left out.", "Our own script gets the gap at 0 K, which is Δ and not 2Δ, from the isotropic transition by Mitrović's fit, the coherence length from that gap, and the penetration depth from λ and the plasma energy, as means over directions for a crystal without defects.", "The remaining notes are on the crystal's structure and ground state.", "A real form can lie above another if it is made at high pressure or temperature. DFT can also misrank two forms, as r²SCAN puts rutile above anatase, and hcp Co above bcc.", "Pr is calculated as trivalent, with its 4f electrons held in the core, so their moment and levels are left out. Its PAW file is pslibrary's, regenerated with an added f projector that was set by agreement with VASP."], "caution": "Some of these results are doubtful; see the notes after them.", "structure": {"cell": {"a": 4.294, "c": 10.453}, "sites": [["Pr", "2a", 0, 0, 0], ["Pd", "4d", 0, 0.5, 0.25], ["As", "4e", 0, 0, 0.3799]], "relaxed_in": "r²SCAN", "starting_structure": "a calculated one from the Materials Project"}, "values": {"electron_phonon_coupling_lambda": 0.58, "lambda_by_the_element_that_moves": {"Pr": 0.1, "Pd": 0.31, "As": 0.17}, "three_lowest_branches_share_of_lambda_percent": 49, "most_strongly_coupled_share_of_the_zone_that_gives_half_of_lambda_percent": 37, "superconducting_temperature_without_4f_moments_K": 1.2, "superconducting_temperature_at_other_mu_star_without_4f_moments_K": {"0.10": 1.8, "0.16": 0.75}, "superconducting_temperature_anisotropic_without_4f_moments_K": 1.4, "superconducting_temperature_by_mcmillans_formula_without_4f_moments_K": 1.4, "superconducting_temperature_by_allen_and_dynes_formula_without_4f_moments_K": 1.4, "superconducting_gap_without_4f_moments_meV": 0.18, "gap_spread_without_4f_moments_percent": 68, "london_penetration_depth_without_4f_moments_nm": 55, "coherence_length_without_4f_moments_nm": 510, "sommerfeld_coefficient_with_phonon_enhancement_mJ_per_K2_per_mol_of_formula_units": 5.5, "states_of_both_spins_at_fermi_level_per_eV_per_atom": 0.3, "plasma_energy_eV": 4.5, "root_mean_square_fermi_speed_1e6_m_per_s": 0.71, "coupling_weighted_logarithmic_mean_phonon_energy_meV": 8.2, "coupling_weighted_root_mean_square_phonon_energy_meV": 12, "lambda_times_mean_square_phonon_energy_meV2": 77, "phonon_energy_below_which_half_of_lambda_lies_meV": 7.0, "highest_phonon_energy_meV": 30}, "ground_state": {"method": "r²SCAN", "program": "our DFT code", "energy_above_hull_meV_per_atom": 28, "magnetic_order_without_4f_moments": "none"}, "notes_on_the_results": {"notes": ["The anisotropic transition temperature is from equations that let the gap vary over the Fermi surface, and follow the density of states away from the Fermi level. At a quarter of that temperature, the middle 90% of the states at the Fermi level have gaps of 0.13 to 0.26 meV, a spread of 68% of their mean.", "With an eighth of the points on the mesh for the Fermi surface, λ comes out within 1%, and the transition within 0.1 K. The full mesh's density of states is within 3% of the converged one. The phonons' own mesh wasn't refined. At q = (0.5, 0, 0.5) in the reciprocal axes of the cell that is given, where a distortion would double the primitive cell, the phonons are merely interpolated, so an instability there could be missed.", "The remaining notes are on the crystal's structure and ground state.", "Another structure of this formula, one built by analogy with a form of PrNi₂As₂, in space group P4/nmm, lies 19 meV per atom below the crystal."]}, "run_times": {"this_property": ["Our DFT code, r²SCAN single point, 2 runs (5 atoms): 6 s (128 k-points) and 13 s (864 k-points) on 4 vCPUs (Intel Xeon).", "Our DFT code, r²SCAN relaxation (5 atoms, 400 k-points, 5 steps): 15 s on 4 vCPUs (Intel Xeon).", "Our DFT code, r²SCAN DFPT electron–phonon coupling with its ground state, Boltzmann resistivity and Eliashberg equations (5 atoms, 432 k-points, 16-point q-mesh, 8,192-point fine k- and q-mesh): 25 min on 60 vCPUs (Intel Xeon).", "Together these used 25 vCPU-hours."]}}